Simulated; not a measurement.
{"formula": "Sc2Ti2O7", "space_group": "C2/m", "property": "core-level binding energy in X-ray photoemission", "of": {"line": "O 1s"}, "method": {"name": "HSE06 without the valence electrons' spin–orbit coupling, with a core electron taken out of one atom in a supercell of 55 atoms, and the valence electrons relaxed (ΔSCF)", "program": "dft", "known_error": "In our tests without moments, this calculation in HSE06 missed 25 measured lines of B to Ti by 0.45 eV on average, mostly on the low side."}, "notes": ["The hole leaves the supercell charged. The DFT code adds 0.54 eV for its periodic images, with the electrons' permittivity of 4.1 to 4.5 that it gives in r²SCAN.", "Counted from the valence band's top, an energy tells as much of that top as of the atom's charge, and a spectrum that is counted from the Fermi level would lie higher.", "The sites of O are numbered as the structure lists them, and a value without a site is the mean over its atoms.", "The energies are the calculation's own, with no measured line to set their scale. In the supercell, the DFT code's search for a lower state of the electrons was off. Satellites, vibrations and surfaces are left out.", "The remaining notes are on the crystal's structure and ground state.", "In a wide-gap oxide of Ti, V, Nb, Ta, Mo or W, the gap in r²SCAN is typically 0 to 15% below the measured edge of absorption, by our tests."], "values": {"binding_energy_from_the_valence_band_top_eV": 526.09, "binding_energy_from_the_valence_band_top_by_site_eV": {"O1": 525.94, "O2": 526.36, "O3": 525.99}, "counted_from": "the valence band's top"}, "structure": {"cell": {"a": 6.364, "b": 8.892, "c": 5.171, "beta": 100.38}, "sites": [["Sc", "4g", 0, 0.3126, 0], ["Ti", "4i", 0.2542, 0, 0.395], ["O", "2c", 0, 0, 0.5], ["O", "4i", 0.4318, 0, 0.7315], ["O", "8j", 0.2288, 0.1724, 0.1996]], "relaxed_in": "r²SCAN", "starting_structure": "a calculated one from the Materials Project"}, "ground_state": {"method": "r²SCAN", "program": "dft", "energy_above_hull_meV_per_atom": 10, "magnetic_order": "none"}, "notes_on_the_results": {"notes": ["The same calculation in plain r²SCAN gives a mean of 527.48 eV. Part of that difference is the core's own, and alike in all of the element's crystals."]}, "run_times": {"this_property": ["HSE06 single point (11 atoms, 30 k-points): 7 s on 16 vCPUs (AMD EPYC).", "r²SCAN DFPT permittivity and Born charges with their ground state (11 atoms, 75 k-points, 75-point k-mesh for the density and further k-points of its own for the field's response): 5 s on 16 vCPUs (AMD EPYC).", "pydefect, image-charge correction: 1 s on 4 vCPUs (AMD EPYC).", "HSE06 ΔSCF core-level binding energy from a ground state and a spin-polarised core-hole run, 3 runs (55 atoms, 6 k-points): 14 to 21 min each on 16 vCPUs, summing to 52 min.", "r²SCAN single point (11 atoms, 30 k-points): 5 s on 4 vCPUs (AMD EPYC).", "r²SCAN ΔSCF core-level binding energy from a ground state and a spin-polarised core-hole run, 3 runs (55 atoms, 6 k-points): 38 to 50 s each on 16 vCPUs (AMD EPYC), summing to 2.3 min.", "Together these used 15 vCPU-hours."]}}